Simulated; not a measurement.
{"formula": "La5Mg2", "space_group": "C2/m", "property": "magnetic ground state among collinear orders", "method": {"name": "r²SCAN", "program": "dft", "known_error": "On metals with no moment on V to Ni or in an f shell in our tests, it told rightly whether a magnet has a net moment or is an antiferromagnet in 4 of 7, gave moments to 7 of 18 that have no magnetic order, and made weak magnets' moments several times too large. Its competing phases and elements may have used any of our builds. Put on one zero, their energies agreed within 0.13 meV per atom in nine of ten, but about one magnetic run in fifty ended in another state."}, "notes": ["The moments are spins alone, and a site's is that within a sphere whose radius is about 0.4 of its atom's shortest bond.", "A label such as La2 counts that element's sites, in the structure's order.", "r²SCAN can give a metal moments that are too large, or that the real one lacks, and can choose the wrong order."], "caution": "Some of these results are doubtful; see the notes after them.", "structure": {"cell": {"a": 13.109, "b": 4.024, "c": 9.269, "beta": 96.78}, "sites": [["La", "2a", 0, 0, 0], ["La", "4i", 0.1309, 0, 0.4471], ["La", "4i", 0.2621, 0, 0.8382], ["Mg", "4i", 0.4427, 0, 0.2809]], "relaxed_in": "r²SCAN", "starting_structure": "a calculated one from the Alexandria database"}, "values": {"magnetic_order": "antiferromagnetic", "kind_of_order_is_decided_in_this_method": true, "net_moment_μB_per_formula_unit": 0.0, "site_moments_μB": {"La2": [0.12, -0.12], "La3": [0.03, -0.03]}}, "ground_state": {"method": "r²SCAN", "program": "dft", "energy_above_hull_meV_per_atom": 19}, "notes_on_the_results": {"notes": ["By their coarse meshes of k-points, the list's energies can be several meV off.", "Spins are parallel out to 3.68 Å, and opposed in all of the La2–La2 pairs at 3.75 Å and in none at 4.02 Å.", "This is the lowest state found from 13 collinear starts. The list's distances and energies, per magnetic atom, are from rougher runs with fewer k-points, on the structure relaxed from parallel spins. With the two compared states relaxed and with the full k-points, this state lies 8.4 meV per magnetic atom below parallel spins. The atoms that count as magnetic here are 2/5 of the La."]}}